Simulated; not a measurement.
{"formula": "LaY3O6", "space_group": "C2", "property": "point defect", "of": {"defect": "O vacancy", "site": ["O", "4c", 0.1056, 0.4049, 0.7045]}, "method": {"name": "DD-RSH-CAM supercell at one k-point, with the atoms held where r²SCAN left them after a search in PBEsol, and corrected for its size", "program": "VASP 6.6.1, with our DFT code for the band gap and the permittivities, and pydefect 0.10.1 for the correction", "known_error": "Seven anion vacancies' levels were 0.2 eV from measured ones on average."}, "notes": ["In our tests on nine oxides of Zn, Cd or main-group metals, DD-RSH-CAM's gap was always wider than the measured one, by 0.7 eV on average. So this gap may be too wide, and levels may lie nearer one edge or both than is given.", "The remaining notes are on the crystal's structure and ground state.", "The gap in r²SCAN is typically 20 to 30% too narrow, by our tests."], "caution": "Some of these results are doubtful; see the notes after them.", "values": {"host_band_gap_eV": 6.55, "stable_charges": [2, 1, 0], "further_charges_may_be_stable": true, "transition_levels": [{"charges": "+2/+1", "above_valence_band_eV": 3.97, "below_conduction_band_eV": 2.59}, {"charges": "+1/0", "above_valence_band_eV": 5.06, "below_conduction_band_eV": 1.5}]}, "structure": {"cell": {"a": 15.293, "b": 10.789, "c": 10.785, "beta": 134.85}, "sites": [["La", "2a", 0, 0, 0], ["La", "2a", 0, 0.4939, 0], ["La", "4c", 0.03, 0.7764, 0.2831], ["Y", "2b", 0, 0.0609, 0.5], ["Y", "2b", 0, 0.5543, 0.5], ["Y", "4c", 0.0344, 0.2758, 0.7812], ["Y", "4c", 0.2415, 0.2789, 0.7386], ["Y", "4c", 0.2485, 0.5261, 0.9667], ["Y", "4c", 0.2487, 0.0262, 0.5339], ["Y", "4c", 0.2497, 0.2742, 0.249], ["O", "4c", 0.1056, 0.4049, 0.7045], ["O", "4c", 0.114, 0.1517, 0.0087], ["O", "4c", 0.1152, 0.1755, 0.4747], ["O", "4c", 0.1156, 0.9096, 0.5266], ["O", "4c", 0.1232, 0.3699, 0.2684], ["O", "4c", 0.1227, 0.6482, 0.2189], ["O", "4c", 0.123, 0.6698, 0.7568], ["O", "4c", 0.1317, 0.8761, 0.993], ["O", "4c", 0.1519, 0.1361, 0.7811], ["O", "4c", 0.1534, 0.6302, 0.5256], ["O", "4c", 0.1565, 0.4112, 0.0219], ["O", "4c", 0.1591, 0.9171, 0.2917]], "relaxed_in": "r²SCAN", "starting_structure": "a guess, made by putting other elements into another crystal's structure, and relaxing or resizing it with learned potentials"}, "ground_state": {"method": "r²SCAN", "program": "our DFT code", "energy_above_hull_meV_per_atom": 22, "magnetic_order": "none"}, "notes_on_the_results": {"notes": ["Charges from +2 to 0 were calculated, in a supercell of 80 atoms whose images lie 10.8 Å apart. There, at one mean-value k-point, away from Γ, VASP relaxed eight defect structures with PBEsol, and then, with r²SCAN, the best at each charge that the defect held. A relaxation stops, often at its first step in the second functional, once it is predicted to gain under 4 meV more in the first or 8 meV in the second, and that gain is counted. One that runs out of steps may have up to 50 meV left. The size correction (after Kumagai and Oba) uses a static permittivity of 14.0 to 14.2 by axis. Of three sites it is on the one that is lowest at a charge of +2, by 0.00 and 0.08 eV in PBEsol. Its other charges were started only there, and on another site its levels may differ. Of the twelve sites that O has, only three were calculated.", "VASP then ran DD-RSH-CAM on three of the defect's structures and on the perfect cell, with the atoms held. Those are the states that were stable in r²SCAN or might become so, and the hybrid hasn't tested any other charge. The valence-band top is the perfect cell's highest level, moved by r²SCAN's step from its k-point to the true top, and the gap of 6.6 eV is DD-RSH-CAM's by our DFT code. DD-RSH-CAM's share of exact exchange falls from 100% at short range to 26% at long range, which is the inverse of the crystal's electronic permittivity, and is half way between at 0.4 Å.", "As the Fermi level rises through the gap, the defect's charge goes from +2 to +1, then 0. (+2/+1) lies 3.97 eV above the valence-band top and 2.59 eV below the conduction-band bottom. (+1/0) lies 5.06 eV above the valence-band top and 1.50 eV below the conduction-band bottom. No negative state was found to be stable in the gap.", "Counting from the valence-band top, the study from r²SCAN's energies, in HSE06's gap of 5.2 eV, has (+2/+1) at 2.98 eV; (+1/0) at 4.08 eV. That puts (+2/+1) 2.21 eV and (+1/0) 1.12 eV below HSE06's conduction-band bottom.", "At a charge of +2, its 4 nearest Y (at first 2.25 to 2.40 Å away) move about 0.2 Å outwards. At a charge of +1, with one unpaired electron and 65% of the atoms' spin on three Y, its 4 nearest Y (at first 2.25 to 2.40 Å away) move about 0.1 Å outwards. At a charge of 0, its 4 nearest Y (at first 2.25 to 2.40 Å away) move about 0.05 Å outwards.", "Much of the conduction-band bottom lies on La, whose 4f levels r²SCAN misplaces, so the defect's levels are less sure than usual. No run was made at a negative charge, since the search stops where PBEsol shows no level of the defect's own for more electrons, so such a state isn't ruled out."]}, "run_times": {"this_property": ["Our DFT code, r²SCAN DFPT permittivity and Born charges with their ground state (40 atoms, 24 k-points, further k-points of its own for the field's response): 84 s on 16 vCPUs (Intel Xeon).", "Our DFT code, RPA@r²SCAN dielectric matrix at one q-point with its ground state (40 atoms, 1 k-point, 2,631 empty bands, 100 eV screening cutoff): 2.4 min on 16 vCPUs (Intel Xeon).", "Our DFT code, DD-RSH-CAM single point (40 atoms, 2×2×2 k-mesh): 5.9 min on 16 vCPUs (Intel Xeon).", "Our DFT code, DD-RSH-CAM's screened stand-in single point with band energies (40 atoms, 2×2×2 k-mesh, bands at 1 k-point): 5.3 min on 16 vCPUs (Intel Xeon).", "Our DFT code, r²SCAN single point (40 atoms, 24 k-points): 25 s on 16 vCPUs (Intel Xeon).", "Our DFT code, HSE06 single point with band energies (40 atoms, 2×2×2 k-mesh, bands at 1 k-point): 6.3 min on 16 vCPUs (Intel Xeon).", "Our DFT code, r²SCAN single point with band energies (40 atoms, 3×3×3 k-mesh, bands at 4 k-points): 33 s on 16 vCPUs (Intel Xeon).", "Our DFT code, r²SCAN DFPT Γ-point phonons, permittivity and Born charges with their ground state (40 atoms, 24 k-points, further k-points of its own for the field's response): 4.6 min on 16 vCPUs (AMD EPYC).", "pydefect, finite-size charge corrections, 10 runs: 2 to 3 s each on 4 vCPUs, summing to 24 s.", "Its runs, timed or not, include those on the perfect crystal, and the semilocal search for the defect's structures."]}}